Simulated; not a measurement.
{"formula": "Zr5As2Te4", "space_group": "R-3m", "property": "plasma frequency and Fermi velocity", "method": {"name": "r²SCAN+rVV10", "program": "The DFT code and BoltzTraP2 26.3.1", "known_error": "In our tests on 28 metals, its plasma frequencies missed the measured ones by 13% in the median and were mostly too high, most of all in the magnets Fe and FeSn, at 1.7 and 2.6 times the measured."}, "notes": ["BoltzTraP2 interpolated the bands from 1500 irreducible k-points. The sums over the Fermi surface are at 300 K, without spin–orbit coupling. The plasma frequency is Drude's, unscreened. All electrons are taken to have one mean free path λ, which isn't calculated. Correlations that make electrons heavier are left out."], "structure": {"cell": {"a": 3.878, "c": 61.804}, "sites": [["Zr", "3a", 0, 0, 0], ["Zr", "6c", 0, 0, 0.0626], ["Zr", "6c", 0, 0, 0.4437], ["As", "6c", 0, 0, 0.2473], ["Te", "6c", 0, 0, 0.1403], ["Te", "6c", 0, 0, 0.3637]], "relaxed_in": "r²SCAN+rVV10", "starting_structure": "a calculated one, made by putting other elements into a structure from the Materials Project or the Crystallography Open Database and relaxing it with the learned potential PET-OMat"}, "values": {"plasma_frequency_eV": 1.99, "rms_fermi_velocity_1e5_m_per_s": 3.48, "resistivity_times_mean_free_path_1e-16_ohm_m2": 50.6, "lowest_plasma_frequency_eV": 0.99, "highest_plasma_frequency_eV": 2.33, "resistivity_times_mean_free_path_along_best_axis_1e-16_ohm_m2": 38.1, "resistivity_times_mean_free_path_along_worst_axis_1e-16_ohm_m2": 149}, "ground_state": {"method": "r²SCAN+rVV10", "program": "dft", "energy_above_hull_meV_per_atom": 12, "magnetic_order": "none"}, "notes_on_the_results": {"notes": ["The plasma frequency is 2.33 eV in the ab plane and 0.99 along c, with a root mean square of 1.99. On their own k-mesh, these sums have 0.30 states per eV and atom at the Fermi level.", "The resistivity times λ is 38.1 × 10⁻¹⁶ Ω m² in the ab plane and 149 along c, with a harmonic mean of 50.6."]}, "run_times": {"this_property": ["r²SCAN+rVV10 single point with band energies, 9 runs (11 atoms, 200 k-points): from 10 s (bands at 40 k-points) to 61 s (bands at 1,500 k-points) on 16 vCPUs (AMD EPYC), summing to 4.2 min.", "BoltzTraP2, band interpolation and Boltzmann transport, 5 runs (11 atoms): from 4 s (9 bands, 40 irreducible k-points) to 24 s (10 bands, 1,500 irreducible k-points) on 4 vCPUs (AMD EPYC), summing to 46 s.", "Together these used 70 vCPU-minutes."]}}